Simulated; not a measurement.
{"formula": "La4GeP2", "space_group": "Cmcm", "property": "a calculation that gave no result", "of": {"calculation": "magnetocrystalline anisotropy", "settings": {"functional": "r2SCAN", "self-consistent": false}}, "method": {"name": "magnetocrystalline anisotropy, for the crystal as relaxed in r²SCAN+rVV10", "program": "dft"}, "caution": "The crystal's structure or ground state is in some doubt; see the notes after the results.", "structure": {"cell": {"a": 4.279, "b": 13.794, "c": 14.202}, "sites": [["La", "4a", 0, 0, 0], ["La", "4c", 0, 0.4496, 0.25], ["La", "8f", 0, 0.2738, 0.6229], ["Ge", "4c", 0, 0.1073, 0.25], ["P", "8f", 0, 0.3625, 0.0609]], "relaxed_in": "r²SCAN+rVV10", "starting_structure": "a calculated one from the Alexandria database"}, "ground_state": {"method": "r²SCAN+rVV10", "program": "dft", "energy_above_hull_meV_per_atom": 37, "magnetic_order": "ferromagnetic", "kind_of_order_is_decided_in_this_method": false}, "notes_on_the_results": {"notes": ["The anisotropy is not settled, since the spins' response to spin–orbit coupling could not be solved.", "The remaining notes are on the crystal's structure and ground state.", "The magnetic order is undecided, since a rougher run with opposed spins, which are slight within the atomic spheres, ended near or below parallel spins and wasn't followed up. DFT often gives a metal weak moments that the real one lacks, so this one's may not be real."]}, "run_times": {"this_calculation": ["r²SCAN single point with force-theorem magnetic anisotropy, stopped by an error (14 atoms, 96 k-points, spin-polarised): 2.3 min on 16 vCPUs (Intel Xeon)."]}}